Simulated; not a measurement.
{"formula": "Y2MgAl3", "space_group": "P6_3/mmc", "property": "electric field gradients and quadrupole couplings", "method": {"name": "r²SCAN", "program": "dft", "known_error": "In our tests on 74 crystals, 83 quadrupole couplings of various elements lay typically 10% from the measured ones, and within 25% four times in five, though small ones can be far off."}, "notes": ["The gradients are for atoms at rest. Vzz is the tensor's principal value of largest size. A coupling is the size of eQVzz/h, for the isotope's tabulated quadrupole moment Q (Stone, IAEA, INDC(NDS)-0833, 2021)."], "caution": "Some of these results are doubtful; see the notes after them.", "values": {"sites": {"Y": {"Vzz_1e21_V_per_m2": 3.75, "asymmetry": 0.0}, "Mg": {"Vzz_1e21_V_per_m2": 0.51, "asymmetry": 0.0, "isotope": "25Mg", "quadrupole_coupling_size_MHz": 2.44, "highest_NQR_line_MHz": 0.732}, "Al": {"Vzz_1e21_V_per_m2": 1.31, "asymmetry": 0.56, "Vzz_axis": "at right angles to c", "isotope": "27Al", "quadrupole_coupling_size_MHz": 4.66, "highest_NQR_line_MHz": 1.33}}}, "structure": {"cell": {"a": 5.693, "c": 9.117}, "sites": [["Y", "4f", "1/3", "2/3", 0.0703], ["Mg", "2a", 0, 0, 0], ["Al", "6h", 0.8268, 0.6536, 0.25]], "relaxed_in": "r²SCAN", "starting_structure": "a calculated one from the Alexandria database"}, "ground_state": {"method": "r²SCAN", "program": "dft", "energy_above_hull_meV_per_atom": 25, "magnetic_order": "none"}, "notes_on_the_results": {"notes": ["By Löwdin's projections, Al's p orbital along the axis of Vzz holds 0.72 electrons, and the two across it 0.94 each on average. These counts move charge from anions to cations, so they compare only between sites with like neighbours, and to about 0.03 electron. In our tests such counts followed large changes of a gradient, but not always those of about 10%.", "At Y and Mg, a coarser mesh of k-points may change the gradient by up to a quarter, or by 0.04 × 10²¹ V/m² where it is small."]}, "run_times": {"this_property": ["r²SCAN single point with electric field gradients (12 atoms, 847 k-points): 8 s on 16 vCPUs (AMD EPYC).", "r²SCAN single point with electric field gradients (12 atoms, 486 k-points): 9 s on 4 vCPUs (AMD EPYC).", "r²SCAN single point (12 atoms, 486 k-points): 13 s on 4 vCPUs (AMD EPYC).", "Together these used 3.6 vCPU-minutes."]}}